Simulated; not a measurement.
{"formula": "YAg2Te3", "space_group": "C2/m", "property": "electric field gradients and quadrupole couplings", "method": {"name": "r²SCAN+rVV10", "program": "dft", "known_error": "In our tests on 74 crystals, 83 quadrupole couplings of various elements lay typically 10% from the measured ones, and within 25% four times in five, though small ones can be far off."}, "notes": ["The gradients are for atoms at rest. Vzz is the tensor's principal value of largest size. A site's number counts its element's sites in the structure's order.", "Spin–orbit coupling is left out, which can move the gradients at and beside Te. In our tests it moved some heavy elements' by next to nothing, and Bi's in Bi₂Se₃ by over half."], "caution": "Some of these results are doubtful; see the notes after them.", "structure": {"cell": {"a": 21.99, "b": 4.214, "c": 7.658, "beta": 94.67}, "sites": [["Ag", "4i", 0.0423, 0, 0.1569], ["Ag", "4i", 0.2945, 0, 0.5575], ["Y", "4i", 0.3486, 0, 0.9565], ["Te", "4i", 0.0856, 0, 0.8198], ["Te", "4i", 0.2448, 0, 0.2134], ["Te", "4i", 0.4195, 0, 0.6252]], "relaxed_in": "r²SCAN+rVV10", "starting_structure": "a calculated one from the Alexandria database"}, "values": {"sites": {"Ag1": {"Vzz_1e21_V_per_m2": 2.71, "asymmetry": 0.3, "Vzz_axis": "along b"}, "Ag2": {"Vzz_1e21_V_per_m2": -6.06, "asymmetry": 0.36, "Vzz_axis": "at 20° to its shortest bond (to Te)"}, "Y": {"Vzz_1e21_V_per_m2": -2.51, "asymmetry": 0.39}, "Te1": {"Vzz_1e21_V_per_m2": 20.7, "asymmetry": 0.69}, "Te2": {"Vzz_1e21_V_per_m2": -14.3, "asymmetry": 0.78}, "Te3": {"Vzz_1e21_V_per_m2": 29.1, "asymmetry": 0.77}}}, "ground_state": {"method": "r²SCAN+rVV10", "program": "dft", "energy_above_hull_meV_per_atom": 78, "magnetic_order": "none"}, "notes_on_the_results": {"notes": ["By Löwdin's projections, Ag1's d orbitals hold 9.81 electrons, and dxy + dx²−y² − (dxz + dyz)/2 − dz² is 0.00, with z along the axis of Vzz; Ag2's d orbitals hold 9.86 electrons, and dxy + dx²−y² − (dxz + dyz)/2 − dz² is +0.02, with z along the axis of Vzz. These counts move charge from anions to cations, so they compare only between sites with like neighbours, and to about 0.03 electron. A positive imbalance makes Vzz more positive, but uneven p orbitals, which aren't counted, often outweigh it.", "At Y, Te1, Te2 and Te3, a coarser mesh of k-points may change the gradient by up to a quarter, or by 0.04 × 10²¹ V/m² where it is small."]}, "run_times": {"this_property": ["r²SCAN+rVV10 single point with electric field gradients, 2 runs (12 atoms): 11 s (288 k-points) and 42 s (540 k-points) on 16 vCPUs (AMD EPYC).", "r²SCAN+rVV10 single point (12 atoms, 288 k-points): 40 s on 16 vCPUs (Intel Xeon).", "Together these used 25 vCPU-minutes."]}}